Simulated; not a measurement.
{"formula": "Ba2Rh3Sn5", "space_group": "Ibam", "property": "plasma frequency and Fermi velocity", "method": {"name": "r²SCAN", "program": "The DFT code and BoltzTraP2 26.3.1", "known_error": "In our tests on 28 metals, its plasma frequencies missed the measured ones by 13% in the median and were mostly too high, most of all in the magnets Fe and FeSn, at 1.7 and 2.6 times the measured."}, "notes": ["BoltzTraP2 interpolated the bands from 1408 irreducible k-points. The sums over the Fermi surface are at 300 K, without spin–orbit coupling. The plasma frequency is Drude's, unscreened. All electrons are taken to have one mean free path λ, which isn't calculated. Correlations that make electrons heavier are left out."], "structure": {"cell": {"a": 11.164, "b": 13.454, "c": 6.505}, "sites": [["Ba", "8j", 0.2337, 0.3606, 0], ["Rh", "4a", 0, 0, 0.25], ["Rh", "8j", 0.106, 0.634, 0], ["Sn", "4b", 0.5, 0, 0.25], ["Sn", "8g", 0, 0.2317, 0.25], ["Sn", "8j", 0.1569, 0.0928, 0]], "relaxed_in": "r²SCAN", "starting_structure": "a calculated one from the Alexandria database"}, "values": {"plasma_frequency_eV": 2.51, "rms_fermi_velocity_1e5_m_per_s": 3.25, "resistivity_times_mean_free_path_1e-16_ohm_m2": 27.4, "lowest_plasma_frequency_eV": 2.19, "highest_plasma_frequency_eV": 2.79, "resistivity_times_mean_free_path_along_best_axis_1e-16_ohm_m2": 22.7, "resistivity_times_mean_free_path_along_worst_axis_1e-16_ohm_m2": 35.6}, "ground_state": {"method": "r²SCAN", "program": "dft", "energy_above_hull_meV_per_atom": 36, "magnetic_order": "none"}, "notes_on_the_results": {"notes": ["The plasma frequency is 2.79 eV along b, 2.50 along c and 2.19 along a, with a root mean square of 2.51. On their own k-mesh, these sums have 0.56 states per eV and atom at the Fermi level.", "The resistivity times λ is 22.7 × 10⁻¹⁶ Ω m² along b, 26.9 along c and 35.6 along a, with a harmonic mean of 27.4."]}, "run_times": {"this_property": ["r²SCAN single point with band energies, 10 runs (20 atoms, 96 k-points): from 23 s (bands at 38 k-points) to 2.4 min (bands at 704 k-points) on 16 vCPUs (Intel Xeon), summing to 15 min.", "BoltzTraP2, band interpolation and Boltzmann transport, 5 runs (20 atoms, 8 bands): from 3 s (38 irreducible k-points) to 13 s (1,408 irreducible k-points) on 4 vCPUs (Intel Xeon), summing to 28 s.", "Together these used 4.1 vCPU-hours."]}}